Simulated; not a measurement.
{"title": "On fluorinated monoclinic ZrO₂(-111), with 18.0 F per nm², NbCl₅ hands one Cl to one Zr atom, and leaves with one of the surface's halogen atoms", "sort": "barrier of a ligand exchange", "process": "A model of a step in thermal atomic layer etching. Materials and reagents are varied systematically, so this pair needn't be a known or workable etch.", "equation": "F* + NbCl₅ → Cl* + NbFCl₄", "notation": "A star marks what is bound to the surface. Each gas is the one written molecule, though some would condense or form dimers, as those of Al and Ga do strongly.", "surface": "fluorinated monoclinic ZrO₂(-111), with 18.0 F per nm². The reacting atom is one of the top Zr atoms, chosen for its bonds to F. It starts with 5 F and 3 O as neighbours, of which 1 F is terminal. Only paths that hand the ligand to that atom were searched.", "series": [{"series": "On fluorides and fluorinated surfaces, NbCl₅ hands one Cl to a metal atom, and leaves with one of the surface's halogen atoms", "what_changes": "the surface", "here": "fluorinated monoclinic ZrO₂(-111), with 18.0 F per nm²"}, {"series": "On fluorinated monoclinic ZrO₂(-111), with 18.0 F per nm², a reagent hands one Cl to one Zr atom, and leaves with one of the surface's halogen atoms", "what_changes": "the reagent", "here": "NbCl₅"}], "method": {"slab": "The slab was cut from the bulk crystal, with 3 trilayers, of which the lowest is held. Some of the top layer's O were each exchanged for two F, at places that were sought with the learned potential PET-MAD and ranked in r²SCAN+rVV10. That layer is an oxyfluoride, with about a quarter of the F below the surface. Its back has the same ending, which is held too. For this record DFT relaxed all but the 48 held atoms of the slab's 132 (Zr₃₆O₄₈F₄₈), in a periodic cell of 11.97 by 12.18 Å at 114° (1.33 nm²) that is 27.5 Å high.", "dft": "Plane-wave PAW DFT, with a cutoff of 570 eV (around which the plane waves fade out), the Γ point alone, Gaussian smearing of 0.02 eV and a dipole correction. Each gas is one molecule in a box, at the same cutoff. Structures were converged on r²SCAN+rVV10's own forces, to 0.03 eV/Å unless a doubt says otherwise, by our optimiser, in which a learned potential only chooses the next point. Each energy is then a single point with a search for lower electronic states, magnetic ones included. The values in HSE06-D3(BJ), rev-vdW-DF2, RPBE and ωB97M-V are such single points on r²SCAN+rVV10's structures, and not those methods' own minima or saddles. RPBE has no dispersion term, so can put a state that dispersion binds, as it does a large adsorbed molecule, far too high.", "search": "Paths were searched with the potential PET-MAD (PET-MAD-S 1.6, learned from r²SCAN without spin), with D3(BJ) added. From 75 choices of reacting atoms it relaxed 307 poses with the bonds half made, tried to climb from 55 of them to saddles, and drove the bonds from 30 other starts, and found 36 paths, repeats included. The choices were of these sorts: Nb goes to a terminal F of the same Zr atom; Nb goes to a terminal F that isn't bonded to that Zr atom; Nb goes to a bridging F of the same Zr atom; Nb goes to a bridging F that isn't bonded to that Zr atom. 2 of the lowest paths were then tried in the DFT run that was kept. The record gives one that runs downhill from the gas if there is one, and otherwise the lowest, preferring those without side reactions. Each saddle has a negative curvature in DFT, and was followed down on both sides. A lower path, or another reaction altogether, may exist. Any barrier between the gas and the path's start wasn't searched for in DFT. Where a path's products lie above its saddle, it was ranked mostly by their energy in the potential. The potential also searched for deeper bound states, from about 30 starts in which the ligand had already passed. In r²SCAN+rVV10, none had a rise to the products over 0.1 eV above the path's largest.", "zero_point_terms": "They are harmonic, from the vibrations of 8 atoms at and around the reacting bonds, with all the others held.", "warnings": "The optimiser's points go through the program's interface for dynamics, which can warn of a trajectory's energy whenever the search jumps to an unrelated structure. A real change of electronic state at a given structure shows against its single point, and is then listed as a doubt."}, "known_errors": ["This sort missed our check against the temperatures at which chlorosilanes begin to exchange Cl for F on fluoride powders, which tests only an order. Over 14 cases, the path's highest point over the free reagent in r²SCAN+rVV10 put 16 of 22 like pairs (73%) in the measured order, where the mark was 75% and chance gives 50%. No other reagent or sort of surface was tested. Si(CH₃)₄, which doesn't react, lay above SiCl₄ on 5 of the 5 fluorides that have both values, where the mark was 5 of 6. No single step's measured barrier was found.", "A search with twice the effort and another seed led DFT to a highest saddle or a product over 0.1 eV lower in 8 of 28 repeated cases (by up to 1.19 eV), and to another sort of outcome in 3. On bare oxides alone, it found a lower one in 4 of 7. A finer k-mesh changed 14 cases' energies by 0.003 eV on average (0.4% of their mean size), and by at most 0.01.", "Molecules and crystals passed our check of the changes between like cases, against measured or tabulated enthalpies, which include the vibrations that these energies lack. r²SCAN+rVV10's mean errors, with their shares of the enthalpies' mean size, were 0.17 eV (5%) for 19 sublimations of halides, 0.10 eV (9%) for 13 gaseous dimers and adducts, 0.31 eV (33%) for 9 gas reactions that each exchange two to four F for Cl (half of it from InF₃ alone) and 0.33 eV (35%) for 4 reactions that form gaseous acetylacetonates. In the first two groups its values mostly lie above the enthalpies. On r²SCAN+rVV10's structures the four shares were 4, 8, 50 and 52% in HSE06-D3(BJ); 11, 10, 39 and 46% in rev-vdW-DF2; 43, 42, 41 and 53% in RPBE; 4, 5, 35 and 24% in ωB97M-V.", "Energies are electronic ones, extrapolated to no smearing, with no zero-point, thermal or entropy terms and no spin–orbit coupling. They hold for this slab and coverage, and the slab's size wasn't varied for this case."], "doubts": ["Some of these results are doubtful; see the notes after them."], "reacting_bonds": {"site_and_mechanism": "Nb goes to a terminal F of the same Zr atom", "bonds_to_form": ["Cl134–Zr112", "Nb133–F131"], "bonds_to_break": ["Nb133–Cl134"], "bonds_free_to_break_or_stay": ["F131–Zr112"]}, "outcome": "One saddle was found on the path. The step's largest rise is from the path's start to the products apart.", "values": [{"quantity": "barrier", "definition": "The energy of the saddle less that of the path's start.", "eV": {"r²SCAN+rVV10": 0.51, "HSE06-D3(BJ)": 0.49, "rev-vdW-DF2": 0.5, "RPBE": 0.8, "ωB97M-V": 0.46}, "agreement": "The slab's 4 methods with dispersion span 0.05 eV, or 10% of r²SCAN+rVV10's value.", "zero_point_term_to_add_eV": {"r²SCAN+rVV10": 0.0}}, {"quantity": "saddle's energy from the gas", "definition": "The energy of the saddle less that of the reactants apart. It's negative where the saddle lies below the gas's level.", "eV": {"r²SCAN+rVV10": -0.3, "HSE06-D3(BJ)": -0.45, "rev-vdW-DF2": -0.07, "RPBE": 1.27, "ωB97M-V": -0.42}, "agreement": "The slab's 4 methods with dispersion agree on the sign, and span 0.38 eV, or 127% of r²SCAN+rVV10's value. RPBE, without dispersion, has the opposite sign to r²SCAN+rVV10.", "zero_point_term_to_add_eV": {"r²SCAN+rVV10": 0.02}}, {"quantity": "reverse barrier", "definition": "The energy of the saddle less that of the path's end.", "eV": {"r²SCAN+rVV10": 0.02, "HSE06-D3(BJ)": 0.04, "rev-vdW-DF2": 0.03, "RPBE": 0.04, "ωB97M-V": 0.04}, "agreement": "The slab's 4 methods with dispersion span 0.02 eV.", "zero_point_term_to_add_eV": {"r²SCAN+rVV10": 0.0}}, {"quantity": "largest rise", "definition": "Each method's own largest rise from one state to a later one, between the reactants and the products, among the states that it calculated. In r²SCAN+rVV10 it's from the path's start to the products apart.", "eV": {"r²SCAN+rVV10": 1.77, "HSE06-D3(BJ)": 1.84, "rev-vdW-DF2": 1.52, "RPBE": 1.27, "ωB97M-V": 1.78}, "agreement": "The slab's 4 methods with dispersion span 0.32 eV, or 18% of r²SCAN+rVV10's value.", "zero_point_term_to_add_eV": {"r²SCAN+rVV10": -0.02}}, {"quantity": "adsorption energy", "definition": "The energy of the path's start less that of the reactants apart. It's negative where the gas binds. That state is a chemically bound adduct, with Nb133–F131 formed. Only places near the reacting sites were searched.", "eV": {"r²SCAN+rVV10": -0.81, "HSE06-D3(BJ)": -0.94, "rev-vdW-DF2": -0.57, "RPBE": 0.47, "ωB97M-V": -0.88}, "agreement": "The slab's 4 methods with dispersion agree on the sign, and span 0.37 eV, or 46% of r²SCAN+rVV10's value. RPBE, without dispersion, has the opposite sign to r²SCAN+rVV10.", "zero_point_term_to_add_eV": {"r²SCAN+rVV10": 0.02}}, {"quantity": "reaction energy", "definition": "The energy of the products apart less that of the reactants apart. It's negative where the step releases energy. The surface after was relaxed from this path's end, and may not be in its lowest form.", "eV": {"r²SCAN+rVV10": 0.96, "HSE06-D3(BJ)": 0.9, "rev-vdW-DF2": 0.96, "RPBE": 1.23, "ωB97M-V": 0.9}, "agreement": "The slab's 4 methods with dispersion agree on the sign, and span 0.06 eV, or 6% of r²SCAN+rVV10's value. RPBE, without dispersion, has the same sign as r²SCAN+rVV10.", "zero_point_term_to_add_eV": {"r²SCAN+rVV10": 0.0}}, {"quantity": "reaction energy before anything leaves", "definition": "The energy of the path's end less that of the reactants apart.", "eV": {"r²SCAN+rVV10": -0.33, "HSE06-D3(BJ)": -0.49, "rev-vdW-DF2": -0.1, "RPBE": 1.23, "ωB97M-V": -0.46}, "agreement": "The slab's 4 methods with dispersion agree on the sign, and span 0.39 eV, or 118% of r²SCAN+rVV10's value. RPBE, without dispersion, has the opposite sign to r²SCAN+rVV10.", "zero_point_term_to_add_eV": {"r²SCAN+rVV10": 0.03}}, {"quantity": "desorption energy of what leaves", "definition": "The energy of the products apart less that of the path's end. It includes the surface's relaxation afterwards, and no barrier to it was searched for.", "eV": {"r²SCAN+rVV10": 1.28, "HSE06-D3(BJ)": 1.38, "rev-vdW-DF2": 1.05, "RPBE": 0.0, "ωB97M-V": 1.35}, "agreement": "The slab's 4 methods with dispersion agree on the sign, and span 0.33 eV, or 26% of r²SCAN+rVV10's value.", "zero_point_term_to_add_eV": {"r²SCAN+rVV10": -0.03}}, {"quantity": "reaction energy once the surface has settled", "definition": "The same equation's energy, with the surface after in the lowest form that a separate search found for the ligand on that atom. It was relaxed by DFT, at a cutoff of 570 eV throughout, and no path to it was calculated. This record's doubts don't cover that form.", "eV": {"r²SCAN+rVV10": 0.16, "rev-vdW-DF2": 0.18, "RPBE": 0.29, "HSE06-D3(BJ)": 0.14, "ωB97M-V": 0.12}, "agreement": "The slab's 4 methods with dispersion agree on the sign, and span 0.06 eV, or 38% of r²SCAN+rVV10's value. RPBE, without dispersion, has the same sign as r²SCAN+rVV10."}], "rate_constants": {"about": "log₁₀ of rates in s⁻¹ over one saddle at one site, by harmonic transition-state theory. Each takes its method's energies, and r²SCAN+rVV10's quantum vibrations of the atoms that the zero-point terms cover, with those under 50 cm⁻¹ raised to that. The spread is that of the methods with dispersion. It isn't the whole error, since tunnelling, other paths, anharmonic motion and the other atoms' entropy are left out. None is given where a barrier is too low for the theory, or from a molecule that the method binds by under 3kT. They haven't been checked against measurements, and aren't rates of growth or etching.", "tables": [{"of": "From the gas over the saddle. It's for a free site and an ideal gas at 1 Torr, and holds while adsorbed molecules mostly desorb again. None is given where they would mostly fill the site. The products lie above this saddle, so the whole step can be far slower.", "rates": [{"celsius": 150, "log10_per_second": {"r²SCAN+rVV10": 2.2, "HSE06-D3(BJ)": 3.9, "rev-vdW-DF2": -0.6, "RPBE": -16.5, "ωB97M-V": 3.6}, "spread_in_decades": 4.5}, {"celsius": 250, "log10_per_second": {"r²SCAN+rVV10": 1.7, "HSE06-D3(BJ)": 3.1, "rev-vdW-DF2": -0.6, "RPBE": -13.4, "ωB97M-V": 2.8}, "spread_in_decades": 3.7}, {"celsius": 350, "log10_per_second": {"r²SCAN+rVV10": 1.4, "HSE06-D3(BJ)": 2.5, "rev-vdW-DF2": -0.5, "RPBE": -11.3, "ωB97M-V": 2.3}, "spread_in_decades": 3.0}]}, {"of": "From the path's start over the saddle. The molecule can desorb instead, so this doesn't rank gases by how readily they react. The products lie above this saddle, so the whole step can be far slower.", "rates": [{"celsius": 150, "log10_per_second": {"r²SCAN+rVV10": 5.8, "HSE06-D3(BJ)": 6.0, "rev-vdW-DF2": 5.9, "RPBE": null, "ωB97M-V": 6.4}, "spread_in_decades": 0.6}, {"celsius": 250, "log10_per_second": {"r²SCAN+rVV10": 7.0, "HSE06-D3(BJ)": 7.1, "rev-vdW-DF2": 7.1, "RPBE": null, "ωB97M-V": 7.4}, "spread_in_decades": 0.4}, {"celsius": 350, "log10_per_second": {"r²SCAN+rVV10": 7.8, "HSE06-D3(BJ)": 7.9, "rev-vdW-DF2": 7.8, "RPBE": null, "ωB97M-V": 8.2}, "spread_in_decades": 0.4}]}, {"of": "Backwards from the path's end over the saddle. The molecule can desorb instead, so this doesn't rank gases by how readily they react.", "rates": [{"celsius": 150, "log10_per_second": {"r²SCAN+rVV10": null, "HSE06-D3(BJ)": 11.8, "rev-vdW-DF2": null, "RPBE": null, "ωB97M-V": 11.8}}, {"celsius": 250, "log10_per_second": {"r²SCAN+rVV10": null, "HSE06-D3(BJ)": 11.9, "rev-vdW-DF2": null, "RPBE": null, "ωB97M-V": 11.9}}, {"celsius": 350, "log10_per_second": {"r²SCAN+rVV10": null, "HSE06-D3(BJ)": 11.9, "rev-vdW-DF2": null, "RPBE": null, "ωB97M-V": 11.9}}]}]}, "notes": ["The bond Nb133–F131 is already made at the path's start, so the reagent is chemically bound there, and any barrier to that bond's forming is unknown."], "states": {"about": "All of these are r²SCAN+rVV10's, unless a key names another method. An atom's number is its place in the cell, and a bonded neighbour is any atom within about 1.3 times the sum of the covalent radii, which at a saddle can be a mere contact. Energies count from the surface before the step, with any arriving gas far away. An imaginary wavenumber is from DFT's curvature along a direction that the optimiser's model gave, so its size is a lower limit. A slab's gap and edges are those of the whole thin slab at its k-points, surface states and underside included, so they aren't the material's own. Where a molecule has no bound empty level, its LUMO is a state of its box. The dipole is the whole cell's, and is positive where its positive end is on top.", "in_order": [{"state": "the surface before the step", "is": "a minimum", "lengths_Å": {"F131–Zr112": 1.89}, "bonded_neighbours_Å": {"Zr112": "F131 1.89, F102 2.20, F118 2.23, F121 2.33, F117 2.41, O109 2.03, O88 2.17, O86 2.19", "F131": "Zr112 1.89"}, "bader_charges_e": {"Zr112": 2.78, "F131": -0.65}, "gap_eV": {"r²SCAN+rVV10": 4.72, "HSE06-D3(BJ)": 5.87}, "band_edges_from_the_vacuum_eV": {"r²SCAN+rVV10": {"highest_filled": -9.63, "lowest_empty": -4.91}, "HSE06-D3(BJ)": {"highest_filled": -10.51, "lowest_empty": -4.64}}, "dipole_e_Å": 0.02}, {"state": "the arriving gas", "is": "a molecule of NbCl₅", "lengths_Å": {"Nb133–Cl134": 2.32}, "bonded_neighbours_Å": {"Nb133": "Cl137 2.27, Cl136 2.27, Cl138 2.27, Cl135 2.32, Cl134 2.32", "Cl134": "Nb133 2.32"}, "bader_charges_e": {"Nb133": 2.41, "Cl134": -0.51}, "homo_lumo_gap_eV": {"r²SCAN+rVV10": 3.18, "HSE06-D3(BJ)": 4.05}}, {"state": "the path's start", "is": "a minimum", "energy_eV": -0.81, "lengths_Å": {"Cl134–Zr112": 3.65, "Nb133–F131": 2.29, "Nb133–Cl134": 2.37, "F131–Zr112": 1.98}, "bonded_neighbours_Å": {"Zr112": "F131 1.98, F102 2.20, F118 2.20, F121 2.28, F117 2.43, O109 2.02, O88 2.13, O86 2.15", "F131": "Zr112 1.98, Nb133 2.29", "Nb133": "Cl137 2.25, Cl135 2.31, Cl136 2.32, Cl138 2.33, Cl134 2.37, F131 2.29", "Cl134": "Nb133 2.37"}, "bader_charges_e": {"Zr112": 2.81, "F131": -0.73, "Nb133": 2.48, "Cl134": -0.56, "sum over the atoms from the gas": 0.01}, "gap_eV": {"r²SCAN+rVV10": 2.68, "HSE06-D3(BJ)": 3.56}, "dipole_e_Å": -0.14}, {"state": "the saddle", "is": "a saddle", "energy_eV": -0.3, "lengths_Å": {"Cl134–Zr112": 2.8, "Nb133–F131": 2.04, "Nb133–Cl134": 3.3, "F131–Zr112": 2.15}, "angles_deg": {"Nb133–Cl134–Zr112": 82, "F131–Zr112–Cl134": 71, "Cl134–Nb133–F131": 61, "Zr112–F131–Nb133": 146}, "imaginary_wavenumber_per_cm": 33, "bonded_neighbours_Å": {"Zr112": "O109 2.05, O88 2.14, O86 2.14, F131 2.15, F118 2.20, F121 2.22, F102 2.25, F117 2.54, Cl134 2.80", "F131": "Nb133 2.04, Zr112 2.15", "Nb133": "F131 2.04, Cl135 2.22, Cl136 2.27, Cl137 2.27, Cl138 2.28", "Cl134": "Zr103 2.75, Zr112 2.80"}, "bader_charges_e": {"Zr112": 2.77, "F131": -0.73, "Nb133": 2.5, "Cl134": -0.66}, "gap_eV": {"r²SCAN+rVV10": 2.73, "HSE06-D3(BJ)": 3.7}, "dipole_e_Å": 0.68, "other_bonds_since_the_reactants": "Zr103–Cl134 formed, and Zr108–F126 parted"}, {"state": "the path's end", "is": "a minimum", "energy_eV": -0.33, "lengths_Å": {"Cl134–Zr112": 2.76, "Nb133–F131": 2.04, "Nb133–Cl134": 3.68, "F131–Zr112": 2.18}, "bonded_neighbours_Å": {"Zr112": "O109 2.06, O86 2.14, O88 2.14, F131 2.18, F118 2.20, F121 2.21, F102 2.25, F117 2.55, Cl134 2.76", "F131": "Nb133 2.04, Zr112 2.18", "Nb133": "F131 2.04, Cl135 2.22, Cl136 2.25, Cl138 2.26, Cl137 2.28", "Cl134": "Zr103 2.64, Zr112 2.76"}, "bader_charges_e": {"Zr112": 2.77, "F131": -0.73, "Nb133": 2.49, "Cl134": -0.64}, "gap_eV": {"r²SCAN+rVV10": 2.68, "HSE06-D3(BJ)": 3.66}, "dipole_e_Å": 0.8, "other_bonds_since_the_reactants": "Zr103–Cl134 formed, and Zr108–F126 parted"}, {"state": "the surface after the step", "is": "a minimum", "lengths_Å": {"Cl134–Zr112": 2.61}, "bonded_neighbours_Å": {"Zr112": "O109 2.04, O86 2.07, O88 2.09, F118 2.21, F121 2.25, F102 2.26, F117 2.46, Cl134 2.61", "Cl134": "Zr112 2.61, Zr103 2.74"}, "bader_charges_e": {"Zr112": 2.72, "Cl134": -0.62}, "gap_eV": {"r²SCAN+rVV10": 4.06, "HSE06-D3(BJ)": 5.1}, "band_edges_from_the_vacuum_eV": {"r²SCAN+rVV10": {"highest_filled": -8.93, "lowest_empty": -4.87}, "HSE06-D3(BJ)": {"highest_filled": -9.66, "lowest_empty": -4.57}}, "dipole_e_Å": 0.11, "other_bonds_since_the_reactants": "Zr103–Cl134 formed, and Zr108–F126 parted"}, {"state": "the leaving gas", "is": "a molecule of NbCl₄F", "lengths_Å": {"Nb133–F131": 1.87}, "bonded_neighbours_Å": {"F131": "Nb133 1.87", "Nb133": "F131 1.87, Cl136 2.27, Cl138 2.27, Cl135 2.27, Cl137 2.32"}, "bader_charges_e": {"F131": -0.61, "Nb133": 2.54}, "homo_lumo_gap_eV": {"r²SCAN+rVV10": 3.63, "HSE06-D3(BJ)": 4.54}}]}, "structures": {"about": "Positions in Å of the reacting groups and the atoms that hold them, with the vacuum along +z. The minima and saddles are r²SCAN+rVV10's. The slab is periodic in its plane, so two bonded atoms may be printed a cell apart.", "the path's start": "Zr103 -1.83 -0.36 14.63; Zr112 -1.42 3.37 15.05; F131 -0.98 4.02 16.87; Nb133 -1.10 3.55 19.11; Cl134 -1.98 1.56 18.17; Cl135 -0.16 5.66 19.22; Cl136 1.01 2.64 18.79; Cl137 -1.30 3.06 21.29; Cl138 -3.20 4.52 18.85", "the saddle": "Zr103 -1.86 -0.28 14.74; Zr112 -1.46 3.28 15.06; F131 -1.01 4.12 16.99; Nb133 -0.92 3.79 19.01; Cl134 -1.66 1.27 17.00; Cl135 -0.34 5.90 19.41; Cl136 1.00 2.66 18.63; Cl137 -1.03 2.99 21.13; Cl138 -3.20 3.76 18.86", "the path's end": "Zr103 -1.86 -0.28 14.75; Zr112 -1.46 3.27 15.07; F131 -1.03 4.13 17.03; Nb133 -0.84 4.10 19.07; Cl134 -1.62 1.21 16.91; Cl135 -0.29 6.25 19.10; Cl136 0.91 2.72 18.76; Cl137 -0.79 3.81 21.33; Cl138 -3.07 3.69 19.01"}, "notes_on_the_results": {"doubts": ["By the surface after the step, Zr108–F126 parted too. The equation doesn't show that, and the energies include it.", "This path leaves the surface 0.80 eV above its lowest form, so its reaction energy, and any rise to its products, overstate what the exchange has to cost."]}, "run_times": ["search for a molecule's low forms with the learned potential OrbMol-v2, 2 runs (6 atoms): 14 to 24 s each on 8 vCPUs (AMD EPYC, Intel Xeon).", "search for the step's paths with the learned potential PET-MAD and D3(BJ), 2 runs (138 atoms): 8,172 to 9,261 s each on 16 vCPUs (AMD EPYC).", "r²SCAN+rVV10 relaxation, with the learned potential PET-MAD choosing the steps, 15 runs (132 to 138 atoms): 41 to 569 s each on 16 vCPUs (AMD EPYC, Intel Xeon, Intel Xeon 6975P-C).", "r²SCAN+rVV10 single point, with a search for lower electronic states, 18 runs (132 to 138 atoms): 85 to 247 s each on 16 vCPUs (AMD EPYC, AMD EPYC 9755, Intel Xeon, Intel Xeon 6975P-C).", "r²SCAN+rVV10 relaxation of a molecule in the DFT code, with the learned potential PET-MAD choosing the steps, 4 runs (6 atoms): 22 to 47 s each on 8 vCPUs (AMD EPYC, Intel Xeon).", "r²SCAN+rVV10 single point of a molecule in the DFT code, with a search for lower electronic states, 7 runs (6 atoms): 46 to 87 s each on 8 vCPUs (AMD EPYC, AMD EPYC 9755).", "r²SCAN+rVV10 search for saddles and their ends in the DFT code, with the learned potential PET-MAD choosing the steps, 2 runs (138 atoms): 1,925 to 7,538 s each on 16 vCPUs (AMD EPYC).", "search for the lowest product with the learned potential PET-MAD and D3(BJ) (138 atoms): 262 s on 16 vCPUs (Intel Xeon).", "rev-vdW-DF2 single point of a molecule in the DFT code, with a search for lower electronic states, 5 runs (6 atoms): 18 to 49 s each on 8 vCPUs (AMD EPYC, Intel Xeon).", "RPBE single point of a molecule in the DFT code, with a search for lower electronic states, 5 runs (6 atoms): 19 to 26 s each on 8 vCPUs (AMD EPYC, Intel Xeon).", "HSE06-D3(BJ) single point of a molecule in the DFT code, with a search for lower electronic states, 3 runs (6 atoms): 21 to 42 s each on 8 vCPUs (AMD EPYC).", "ωB97M-V single point of a molecule in the DFT code, with a search for lower electronic states, 3 runs (6 atoms): 48 to 125 s each on 8 vCPUs (AMD EPYC, Intel Xeon).", "rev-vdW-DF2 single point, with a search for lower electronic states, 5 runs (132 to 138 atoms): 43 to 93 s each on 16 vCPUs (AMD EPYC, AMD EPYC 9755).", "RPBE single point, with a search for lower electronic states, 5 runs (132 to 138 atoms): 34 to 69 s each on 16 vCPUs (AMD EPYC, Intel Xeon 6975P-C).", "HSE06-D3(BJ) single point, with a search for lower electronic states, 3 runs (132 atoms): 19 to 21 s each on one H200.", "ωB97M-V single point, with a search for lower electronic states, 3 runs (132 atoms): 42 to 47 s each on one H200.", "HSE06-D3(BJ) single point, with a search for lower electronic states, 2 runs (132 to 138 atoms): 20 to 25 s each on one H100.", "ωB97M-V single point, with a search for lower electronic states, 2 runs (132 to 138 atoms): 48 to 49 s each on one H100.", "r²SCAN+rVV10 force constants by finite differences in the DFT code, 7 runs (132 to 138 atoms): 98 to 1,040 s each on 16 vCPUs (AMD EPYC, AMD EPYC 9755, Intel Xeon 6975P-C, Intel Xeon Platinum 8488C).", "r²SCAN+rVV10 force constants by finite differences in the DFT code, 3 runs (6 atoms): 137 to 239 s each on 8 vCPUs (AMD EPYC, Intel Xeon).", "rev-vdW-DF2 single points on 4 structures in the DFT code, with a search for lower electronic states (138 atoms): 295 s on 16 vCPUs (Intel Xeon 6975P-C).", "RPBE single points on 4 structures in the DFT code, with a search for lower electronic states (138 atoms): 459 s on 16 vCPUs (Intel Xeon).", "HSE06-D3(BJ) single points on 4 structures in the DFT code, with a search for lower electronic states (138 atoms): 76 s on one H100.", "ωB97M-V single points on 4 structures in the DFT code, with a search for lower electronic states (138 atoms): 259 s on one H100.", "search for bound states with the learned potential PET-MAD and D3(BJ) (138 atoms): 287 s on 16 vCPUs (Intel Xeon).", "search for low forms with the learned potential PET-MAD and D3(BJ) (132 atoms): 1,340 s on 16 vCPUs (Intel Xeon).", "r²SCAN+rVV10 relaxation of a molecule in the DFT code, with the learned potential OrbMol-v2 choosing the steps, 3 runs (6 atoms): 25 to 32 s each on 16 vCPUs (AMD EPYC).", "HSE06-D3(BJ) single point of a molecule in the DFT code, with a search for lower electronic states, 2 runs (6 atoms): 12 to 18 s each on one H200.", "ωB97M-V single point of a molecule in the DFT code, with a search for lower electronic states, 2 runs (6 atoms): 17 to 22 s each on one H200."]}